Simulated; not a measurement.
{"formula": "SrLa3Mg4", "space_group": "Pmmm", "property": "electric field gradients and quadrupole couplings", "method": {"name": "r²SCAN", "program": "dft", "known_error": "In our tests on 74 crystals, 83 quadrupole couplings of various elements lay typically 10% from the measured ones, and within 25% four times in five, though small ones can be far off."}, "notes": ["The gradients are for atoms at rest. Vzz is the tensor's principal value of largest size. A coupling is the size of eQVzz/h, for the isotope's tabulated quadrupole moment Q (Stone, IAEA, INDC(NDS)-0833, 2021). A site's number counts its element's sites in the structure's order."], "caution": "Some of these results are doubtful; see the notes after them.", "structure": {"cell": {"a": 4.02, "b": 5.714, "c": 11.402}, "sites": [["Sr", "1a", 0, 0, 0], ["La", "1c", 0, 0, 0.5], ["La", "2r", 0, 0.5, 0.255], ["Mg", "1f", 0.5, 0.5, 0], ["Mg", "1h", 0.5, 0.5, 0.5], ["Mg", "2s", 0.5, 0, 0.257]], "relaxed_in": "r²SCAN", "starting_structure": "a calculated one from the Alexandria database"}, "values": {"sites": {"Sr": {"Vzz_1e21_V_per_m2": 2.68, "asymmetry": 0.2, "isotope": "87Sr", "quadrupole_coupling_size_MHz": 19.7, "highest_NQR_line_MHz": 3.28}, "La1": {"Vzz_1e21_V_per_m2": -0.57, "asymmetry": 0.97, "isotope": "139La", "quadrupole_coupling_size_MHz": 2.84, "highest_NQR_line_MHz": 0.548}, "La2": {"Vzz_1e21_V_per_m2": -1.72, "asymmetry": 0.49, "Vzz_axis": "along a", "isotope": "139La", "quadrupole_coupling_size_MHz": 8.57, "highest_NQR_line_MHz": 1.79}, "Mg1": {"Vzz_1e21_V_per_m2": -0.32, "asymmetry": 0.28, "isotope": "25Mg", "quadrupole_coupling_size_MHz": 1.53, "highest_NQR_line_MHz": 0.452}, "Mg2": {"Vzz_1e21_V_per_m2": -0.13, "asymmetry": 0.41, "isotope": "25Mg", "quadrupole_coupling_size_MHz": 0.629, "highest_NQR_line_MHz": 0.183}, "Mg3": {"Vzz_1e21_V_per_m2": 0.22, "asymmetry": 0.59, "isotope": "25Mg", "quadrupole_coupling_size_MHz": 1.08, "highest_NQR_line_MHz": 0.305}}}, "ground_state": {"method": "r²SCAN", "program": "dft", "energy_above_hull_meV_per_atom": 26, "magnetic_order": "none"}, "notes_on_the_results": {"notes": ["At Sr, Mg1, Mg2 and Mg3, a coarser mesh of k-points may change the gradient by up to a quarter, or by 0.04 × 10²¹ V/m² where it is small.", "Where the asymmetry is near 1, Vzz's sign and axis say little."]}, "run_times": {"this_property": ["r²SCAN single point with electric field gradients, 2 runs (8 atoms): 13 s (704 k-points) and 22 s (1,400 k-points) on 16 vCPUs (AMD EPYC)."]}}